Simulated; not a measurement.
{"formula": "Tm4Ni13C4", "space_group": "Cmmm", "property": "Bader charges", "method": {"name": "r²SCAN, with Bader's analysis of the density", "program": "our DFT code", "known_error": "In our tests on ten compounds of lanthanides with 4f in the core, our DFT code's charge on the lanthanide was 0.03 to 0.08 e higher than VASP's, and no other element's differed by more."}, "notes": ["Sites are numbered by element in the order of the structure's list, and are given only where an element's atoms differ by 0.05 e or more.", "A Bader charge is not an oxidation state: in a salt it's usually smaller, and in an alloy it also counts how the atoms share the space.", "Our own script averages the atoms' charges, and gives any maximum of the density on a bond between two like atoms of a non-metal or metalloid to those atoms.", "Electrons between the atoms, as in an electride, count as an atom's unless the density has a maximum there.", "The remaining notes are on the crystal's structure and ground state.", "Tm is calculated as trivalent, with its 4f electrons held in the core, so their moment and levels are left out. Its PAW file is pslibrary's, regenerated with an added f projector that was set by agreement with VASP."], "values": {"mean_charges_e": {"Tm": 1.65, "Ni": -0.21, "C": -0.98}, "charges_of_unlike_sites_e": {"Tm1": 1.71, "Tm2": 1.59, "Ni1": -0.36, "Ni2": 0.03, "Ni3": -0.47, "Ni4": -0.17, "Ni5": -0.19, "C1": -1.08, "C2": -0.88}, "mean_basin_volumes_Å3": {"Tm": 14.1, "Ni": 12.8, "C": 9.2}}, "structure": {"cell": {"a": 11.566, "b": 11.826, "c": 3.799}, "sites": [["Tm", "4g", 0.1522, 0, 0], ["Tm", "4i", 0, 0.3132, 0], ["Ni", "2c", 0.5, 0, 0.5], ["Ni", "4e", 0.25, 0.25, 0], ["Ni", "4g", 0.3766, 0, 0], ["Ni", "8q", 0.1072, 0.1776, 0.5], ["Ni", "8q", 0.1827, 0.3921, 0.5], ["C", "4f", 0.25, 0.25, 0.5], ["C", "4j", 0, 0.0573, 0.5]], "relaxed_in": "r²SCAN", "starting_structure": "a calculated one from the Materials Project"}, "ground_state": {"method": "r²SCAN", "program": "our DFT code", "energy_above_hull_meV_per_atom": 0, "magnetic_order_without_4f_moments": "none"}, "run_times": {"this_property": ["Our DFT code, r²SCAN single point with Bader charges (21 atoms, 324 k-points): 76 s on 16 vCPUs (AMD EPYC)."]}}